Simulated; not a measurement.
{"formula": "SrCa5Br12", "space_group": "C2/m", "property": "spin–orbit splittings at the band edges", "method": {"name": "r²SCAN with spin–orbit coupling", "program": "dft", "known_error": "In our tests on 11 semiconductors with no atom heavier than tellurium, r²SCAN's split-off energies were typically 5% under the measured ones (in Carrier and Wei, arXiv:cond-mat/0403409), while its gaps are usually too narrow, and its spin splittings have had only one test against measurement (Sakano et al., arXiv:1205.3005)."}, "notes": ["The bands, and so the gap, were made self-consistent with spin–orbit coupling, with no atom moved.", "The crystal has an inversion, which with time reversal keeps every level twofold, so no band's spins are split.", "Coordinates of k are in the reciprocal axes of the conventional cell.", "The remaining notes are on the crystal's structure and ground state.", "The gap of a halide in r²SCAN+rVV10 is typically 25 to 35% too narrow, by our tests."], "values": {"r²SCAN_gap_without_the_coupling_eV": 5.02, "r²SCAN_gap_with_the_coupling_eV": 4.94, "valence_top_at": "Γ", "conduction_bottom_at": "zone-boundary point k = (0.5, 0.5, −0.5)", "valence_spin_splitting_meV": 0, "valence_spin_splitting_coefficient_α_eV_Å": 0, "conduction_spin_splitting_meV": 0, "conduction_spin_splitting_coefficient_α_eV_Å": 0}, "structure": {"cell": {"a": 7.414, "b": 12.84, "c": 12.674, "beta": 101.24}, "sites": [["Sr", "2a", 0, 0, 0], ["Ca", "2d", 0, 0.5, 0.5], ["Ca", "4g", 0, 0.3333, 0], ["Ca", "4h", 0, 0.1666, 0.5], ["Br", "4i", 0.125, 0, 0.3759], ["Br", "4i", 0.3056, 0, 0.8726], ["Br", "8j", 0.126, 0.3335, 0.3774], ["Br", "8j", 0.2165, 0.174, 0.1275]], "relaxed_in": "r²SCAN+rVV10", "starting_structure": "a calculated one from the Alexandria database"}, "ground_state": {"method": "r²SCAN+rVV10", "program": "dft", "energy_above_hull_meV_per_atom": 13, "magnetic_order": "none"}, "notes_on_the_results": {"notes": ["Without the coupling, neither edge is a threefold level that lies clear of the other bands, so no split-off energy is given."]}, "run_times": {"this_property": ["r²SCAN single point (18 atoms, 18 k-points): 18 s on 4 vCPUs (Intel Xeon).", "r²SCAN single point (18 atoms, 63 k-points): 12 s on 16 vCPUs (Intel Xeon).", "r²SCAN single point with band energies, 2 runs (18 atoms, 18 k-points): 9 s (bands at 18 k-points) and 33 s (bands at 53 k-points) on 16 vCPUs (Intel Xeon).", "r²SCAN single point with band energies (18 atoms, 18 k-points, bands at 8 k-points): 25 s on 4 vCPUs (Intel Xeon).", "r²SCAN+SOC single point with band energies (18 atoms, 18 k-points, with a search for the band edges over many further k-points): 41 s on 16 vCPUs (Intel Xeon).", "Together these used 28 vCPU-minutes."]}}